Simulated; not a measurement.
{"formula": "Rb2CuCl4", "space_group": "Cmce", "property": "the elastic constants, and the bulk, shear and Young's moduli", "method": {"name": "small strains, starting from the crystal as relaxed in PBE+D3", "program": "our DFT code", "run_in": "PBE+D3", "as_run": ["Our DFT code strained the relaxed crystal, in PBE+D3."], "by_quantity": ["bulk modulus: PBE+D3, Hill's mean"], "in_general": "The cell is strained slightly along each independent direction, its atoms are relaxed, and the elastic constants are read from the stresses, in the ground state's own method and magnetic order. The moduli are Hill's means for a dense polycrystal at 0 K. They say how a perfect crystal gives at first, and nothing of when it yields or breaks. Our DFT code, VASP or ABINIT gives the forces and stresses, and our own scripts fit the constants to them. Outside our DFT code they also relax the atoms, and they correct VASP's stress for its cutoff."}, "notes": ["Our DFT code strained the relaxed crystal, in PBE+D3."], "structure": {"cell": {"a": 15.64, "b": 7.091, "c": 7.091}, "sites": [["Rb", "8d", 0.3602, 0, 0], ["Cu", "4a", 0, 0, 0], ["Cl", "8d", 0.1518, 0, 0], ["Cl", "8f", 0, 0.2282, 0.2282]], "relaxed_in": "PBE+D3", "starting_structure": "a measured one from the Crystallography Open Database"}, "values": {"bulk_modulus_in_GPa": 16, "shear_modulus_in_GPa": 8, "Young's_modulus_in_GPa": 20}, "notes_on_the_results": {"notes": ["Elastic constants in GPa (atoms relaxed under strains of about 1%, x along a and y in the plane of a and b, averaged over magnetic domains): C₁₁ = 43.5, C₁₂ = 12.2, C₁₃ = 12.2, C₂₂ = 26.3, C₂₃ = 5.7, C₃₃ = 26.4, C₄₄ = 12.9, C₅₅ = 4.3, C₆₆ = 4.3.", "A polycrystal, by Hill's mean: bulk modulus 16.5 GPa, shear modulus 7.7 GPa, Young's modulus 20.1 GPa, Poisson's ratio 0.30."]}, "run_times": {"this_calculation": ["Our DFT code, PBE+D3 relaxation in a fixed cell for the elastic constants, 9 runs (28 atoms, 168 k-points, spin-polarised): from 5.8 min (5 steps) to 39 min (6 steps) on 16 vCPUs, summing to 2.6 h.", "Our DFT code, PBE+D3 single point for the elastic constants (28 atoms, 168 k-points, spin-polarised): 1.9 min on 16 vCPUs (AMD EPYC).", "Together these used 42 vCPU-hours."]}}